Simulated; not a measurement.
{"formula": "ZnNiP2O7", "space_group": "P-1", "property": "relaxed structure and formation energy", "method": {"name": "r²SCAN+U (U = 2.4 eV on Ni)", "program": "dft", "known_error": "On oxides and halides with a U in our tests, it missed measured formation enthalpies by 0.03 eV per atom and volumes by 1% on average. Its competing phases and elements may have used any of our builds. Put on one zero, their energies agreed within 0.13 meV per atom in nine of ten, but about one magnetic run in fifty ended in another state."}, "notes": ["The hull is built from a list of measured and predicted phases of these elements, in the same method. Most of those were relaxed by a learned potential and then loosely by DFT, which in a few left the potential's cell as it was.", "The energies of the metals with a U, and of O₂, F₂ and Cl₂, each have a shift that is fitted to measured formation enthalpies.", "A label such as P1 counts that element's sites, in the structure's order.", "The formation energy is relative to hcp Zn, Ni's fitted energy, black P (measured enthalpies usually start from red P or else from white P, which lies higher) and O₂'s fitted energy.", "Its gap is called direct or indirect in the zone of the magnetic cell, which is twice as large as the crystal's primitive cell and folds its bands.", "In our tests on oxides of divalent Mn or Ni, the gap in r²SCAN with a U was mostly too narrow, by up to 1.8 eV.", "r²SCAN+U can choose the wrong magnetic order, or give one to a crystal that really has none."], "structure": {"cell": {"a": 5.489, "b": 6.316, "c": 7.317, "alpha": 82.45, "beta": 87.28, "gamma": 71.86}, "sites": [["Zn", "2i", 0.1785, 0.3452, 0.3424], ["Ni", "2i", 0.2354, 0.8379, 0.8037], ["P", "2i", 0.2699, 0.8046, 0.3901], ["P", "2i", 0.3083, 0.3134, 0.9058], ["O", "2i", 0.1098, 0.0463, 0.3272], ["O", "2i", 0.1099, 0.6457, 0.4289], ["O", "2i", 0.1395, 0.5494, 0.8334], ["O", "2i", 0.1902, 0.1324, 0.889], ["O", "2i", 0.4058, 0.3082, 0.0993], ["O", "2i", 0.4383, 0.7225, 0.2179], ["O", "2i", 0.438, 0.7923, 0.5545]], "relaxed_in": "r²SCAN+U (U = 2.4 eV on Ni)", "before_relaxation": {"source": "a calculated one from the Materials Project", "space_group": "P-1", "cell": {"a": 5.652, "b": 6.364, "c": 7.37, "alpha": 82.87, "beta": 87.74, "gamma": 71.44}, "sites": [["Zn", "2i", 0.1705, 0.3438, 0.3383], ["Ni", "2i", 0.2465, 0.8398, 0.7951], ["P", "2i", 0.2681, 0.8023, 0.3852], ["P", "2i", 0.317, 0.3135, 0.9044], ["O", "2i", 0.1032, 0.0443, 0.3258], ["O", "2i", 0.1147, 0.6413, 0.4255], ["O", "2i", 0.152, 0.5515, 0.8328], ["O", "2i", 0.2052, 0.1344, 0.8763], ["O", "2i", 0.4018, 0.3044, 0.103], ["O", "2i", 0.4256, 0.7252, 0.2078], ["O", "2i", 0.4382, 0.7912, 0.5465]]}}, "values": {"formation_energy_eV_per_atom": -2.178, "energy_above_hull_meV_per_atom": 16, "band_gap_eV": 3.79, "gap_is_direct": false, "least_direct_gap_eV": 3.82, "density_g_per_cm3": 4.14, "volume_Å3_per_atom": 10.86, "magnetic_order": "antiferromagnetic", "kind_of_order_is_decided_in_this_method": true, "net_moment_μB_per_formula_unit": 0.0, "dimensions_of_bonding": 3, "is_polar": false, "nearest_neighbours_Å": {"P–O": 1.5, "Ni–O": 1.98, "Zn–O": 2.0}, "neighbours": {"Zn": "6 O at 2.00 to 2.24 Å", "Ni": "5 O at 1.98 to 2.10 Å", "P1 and P2": "4 O at 1.50 to 1.59 Å", "O1, O3, O5 and O7": "1 P at 1.53 Å, 1 Ni at 2.02 to 2.10 Å and 1 Zn at 2.06 to 2.14 Å", "O2": "1 P at 1.52 Å and 2 Zn at 2.00 and 2.24 Å", "O4": "1 P at 1.50 Å and 1 Ni at 1.98 Å (P–O–Ni 146°)", "O6": "2 P at 1.57 and 1.59 Å (153° apart)"}, "shortest_distances_of_other_pairs_Å": {"Zn–Ni": 3.14, "Zn–Zn": 3.37}, "lowest_mixture_of_other_formulas": [{"formula": "Ni2P2O7", "space_group": "P2_1/c", "share_of_atoms": 0.5, "formation_energy_eV_per_atom": -2.1, "structure_is_from": "the Materials Project"}, {"formula": "Zn2P2O7", "space_group": "Pbcm", "share_of_atoms": 0.5, "formation_energy_eV_per_atom": -2.282, "structure_is_from": "the Materials Project"}], "energy_above_that_mixture_meV_per_atom": 13}, "notes_on_the_results": {"notes": ["DFT reaches this structure both by itself and after a learned potential has taken the relaxation's first steps. No distortion of lower symmetry was looked for, except any that an order of spins or orbitals brings, so the crystal may be unstable against one.", "Through its 6 O, Zn shares edges with 1 Zn and 2 Ni, and corners with 6 P. Through its 5 O, Ni shares edges with 2 Zn, and corners with 5 P. Through its 4 O, P1 shares corners with 4 Zn, 2 Ni and 1 P (P–O–P 153°). Through its 4 O, P2 shares corners with 2 Zn, 3 Ni and 1 P (P–O–P 153°).", "The crystal lies 16 meV per atom above another structure of this formula, one from the Materials Project in space group P2_1/c. That structure has a formation energy of −2.194 eV per atom and 10.8 Å³ per atom, and is listed with 44 atoms in its primitive cell. On its own mesh of k-points, that structure's gap is 4.3 eV in r²SCAN+U (a full calculation may find another magnetic order, and a gap that differs by about 1 eV).", "The Zn₂P₂O₇ in the mixture lies 3 meV per atom below a measured form, which is in space group C2/c (COD 2310787).", "Occupations of the d shells' natural orbitals, out of 1 for each spin, with U = 2.4 eV on Ni: Ni, majority 1.00 × 3, 0.99 × 2 and minority 1.00 × 3, 0.14, 0.09."]}, "run_times": {"relaxation_and_ground_state": ["The learned potential PET-OMat, first guess at the structure, which DFT may not use (22 atoms): 9 s on 4 vCPUs (Intel Xeon).", "r²SCAN+U single point, 23 runs (spin-polarised): from 8 s (22 atoms, 48 k-points, light settings) to 47 s (22 atoms, 168 k-points) on 16 vCPUs, summing to 6.4 min.", "r²SCAN+U single point (22 atoms, 48 k-points, light settings): 16 s on 4 vCPUs (AMD EPYC).", "r²SCAN+U relaxation, 2 runs (22 atoms, spin-polarised): 15 s (24 k-points, 7 steps) and 25 s (48 k-points, 8 steps) on 16 vCPUs (AMD EPYC).", "r²SCAN+U single point with band energies, 2 runs (44 atoms, 90 k-points, spin-polarised): 77 s (bands at 37 k-points) and 90 s (bands at 70 k-points) on 16 vCPUs (AMD EPYC).", "Together these used 2.7 vCPU-hours."]}}